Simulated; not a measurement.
{"step": "Ir(cod)(Cp)* + O* → Ir(Cp)* + cyclo[CH(O)CH2CH2CHCHCH2CH2CH]*", "covered_by": "O*, 14 in the cell, or 7.7 a nm²", "abbreviations": {"cod": "1,5-cyclooctadiene, C8H12", "Cp": "cyclopentadienyl, C5H5"}, "face": "Ir(211)", "about": "Part of a network of reactions for the thermal atomic layer deposition of Ir on itself. The slab was cut from the crystal at rev-vdW-DF2's lattice (a = 3.859 Å), and is 8.5 Å thick, with its lowest 50% of atoms held. It has (111) terraces three atoms wide, between (100) steps. In rev-vdW-DF2's tests of this slab with Cl, CO and an adatom, a finer k-mesh than the energies' moved an energy of adsorption by up to 0.008 eV (0.4%), a wider cell (where the site was the same) by 0.009 eV (0.5%), and more held layers by 0.02 eV (1.2%), where the percentages are of those energies' mean size.", "method": "Plane-wave PAW DFT in our DFT code. rev-vdW-DF2 made the structures and vibrations, from starts that learned potentials proposed, and r²SCAN+rVV10, optB88-vdW and RPBE are single points on those structures. optB88-vdW is close kin to rev-vdW-DF2, so their agreement shows little. RPBE has no dispersion, so it binds large fragments too weakly, to the slab and to each other. A star marks what is adsorbed. Energies are electronic, with no zero-point energy unless they say so. PET-MAD ran with D3 dispersion. The slab is Ir120, with its lowest 60 atoms held, in a cell of 1.82 nm² by 30 Å, with a dipole correction. Its k-mesh is 2×2 shifted for structures and 2×2 shifted for energies, which are extrapolated from a Gaussian smearing of 0.2 eV. Each energy had a search for lower electronic states. rev-vdW-DF2's also tested for a magnet, and the other methods have spin only where it found one. In a bond or a structure the slab's atoms are marked (s) and the layer's (l), and z is from the slab's highest atom under the layer alone. Atoms count as bonded within 1.22 times the sum of their covalent radii plus 0.1 Å, and hollows of different stacking aren't told apart. Wavenumbers are with the slab held still, so by the reduced mass the stretch of a bond to one of its atoms is too low, by up to about half where that atom is much the lighter. The layer is held still too, so the stretch of a heavy atom's bond to one of its light atoms can be several times too low. The layer's copies are spectators, and whatever the equation names is added to them. Every structure has that same count, which stay whole on the slab but are arranged anew, and its energy is taken against the layer alone, as its own search arranged it, which needn't be the lowest way. What is added can squeeze the spectators into the rest of a small cell, which can cost more than on a wide face at this coverage. Only a metal atom that is added, bare or in a complex, may bond to spectators, and not if one of its ligands is their like. Any other bond to one counts as another species, and so as another step. Whether such a layer would form, or last at a process's temperature, isn't tested here. Each reactant and product is at its lowest found, in a cell of its own with the whole layer. But Ir(cod)(Cp)* was sought by landing the free molecule, so a lower form may lie behind a barrier. A path may pass through such a form, and the values still count from the given one.", "the_layer_alone_in_rev-vdW-DF2": {"copies_by_their_bonds": {"O to 2 Ir": 10, "O to 3 Ir": 4}}, "search": "The learned potential PET-MAD began 64 scans, tried tops in 96 further arrangements of the spectators, and refined the lowest. A further search put DFT's top on the clean face among the spectators.", "known_errors": ["Against 15 barriers of small molecules on Ru, Rh, Ir and NiAl, derived from measurements (three are those of functionals that match molecular beams, one of them RPBE), the mean absolute error was 0.41 eV (46% of the mean size) in rev-vdW-DF2, 0.50 (55%) in r²SCAN+rVV10, 0.35 (39%) in optB88-vdW and 0.16 (18%) in RPBE. On average rev-vdW-DF2 put the 7 from the gas 0.56 eV (77%) too low, the 5 splittings on the surface 0.29 eV (31%) too low and the 3 recombinations 0.28 eV (22%) too high. In rev-vdW-DF2, 29 differences between them of over 0.2 eV (0.87 on average) were 58% off, and 86% had the right sign. So rev-vdW-DF2 missed our pass mark (0.2 eV and 25%, with differences under 50% off and 85% right in sign). RPBE met it. Trends between faces are barely tested. No measured case had a halogen, a precursor or a large ligand, or was on Mo or a silicide.", "In all 26 whole reactions that were checked against tabulated enthalpies (of metal halides, carbonyls and RuO₄), all four methods put the way from the gaseous precursor to the film too far uphill, by a mean 1.6 to 1.9 eV a molecule (47% to 57% of the mean size). Their spread doesn't show this error, and how it's shared among the steps is unknown.", "That check is of clean faces. Among spectators only two values were checked, water's binding among O on Ru and CO's barrier to burning among O on Rh (with 0.44 of a layer, against the measured 0.5), and the mean absolute error was 0.18 eV (20% of the mean size) in rev-vdW-DF2, 0.33 (37%) in r²SCAN+rVV10, 0.18 (21%) in optB88-vdW and 0.27 (30%) in RPBE. These are too few for a pass.", "A lower arrangement may exist. A fragment that is no step's reactant has seldom had such a start.", "Of 161 random states and tops on covered faces, a search twice as long from another seed found one lower by over 0.1 eV for 29 (18%), by 1.12 eV at most, and only a higher one for 25. It found one for 1 of the 2 that had none.", "In 14 random cases with no spin in the narrower cells, VASP's r²SCAN+rVV10 gave the saddles' heights over their two ends within 0.008 eV of this program's on average (1.0% of their mean size), and 0.04 eV at worst."], "outcome": "Its barrier is unknown, which doesn't show that the step is slow. DFT converged no saddle on the lowest proposed path, and gave no sound estimate of its top.", "notes": ["Ir(cod)(Cp)* is bound differently on the clean face (Ir to 5 Ir; C to 1 Ir (×5)), so the two faces' values are of unlike states."], "doubts": ["Some of these results are doubtful; see the notes after them."], "notes_on_the_results": {"doubts": ["Ir(cod)(Cp)* on the clean face has a ring that lies on the slab, and holds its Ir by only one carbon, so it's well on the way to splitting."]}, "run_times": ["a search for a fragment's layers with the learned potential PET-MAD (158 atoms): 4,424 s on 16 vCPUs (AMD EPYC).", "anneals by molecular dynamics, and relaxations with a learned potential, and not DFT (134 atoms): 85 s on one shared H100.", "relaxations with a learned potential, and not DFT (134 atoms): 1 s on one shared H100.", "rev-vdW-DF2 relaxation of a slab in our DFT code, 4 runs (134 atoms): 183 to 268 s each on 16 vCPUs (AMD EPYC, Intel Xeon).", "rev-vdW-DF2 single point on a slab in our DFT code, with a search for lower electronic states, 3 runs (134 atoms): 190 to 1,810 s each on 16 vCPUs (AMD EPYC, Intel Xeon).", "a search for a fragment's poses with the learned potential PET-MAD (151 atoms): 768 s on 16 vCPUs (AMD EPYC).", "a search for a step's saddles with the learned potential PET-MAD, 3 runs (152 to 166 atoms): 1,738 to 8,158 s each on 16 vCPUs (AMD EPYC, Intel Xeon).", "a search for a fragment's poses among spectators with the learned potential PET-MAD (165 atoms): 1,190 s on 16 vCPUs (Intel Xeon).", "rev-vdW-DF2 search for a saddle and its ends in our DFT code, with the learned potential PET-MAD choosing the steps (166 atoms): 38,571 s on 16 vCPUs (Intel Xeon).", "r²SCAN+rVV10 single point on a slab in our DFT code, with a search for lower electronic states (134 atoms): 558 s on 16 vCPUs (Intel Xeon).", "optB88-vdW single point on a slab in our DFT code, with a search for lower electronic states (134 atoms): 206 s on 16 vCPUs (AMD EPYC).", "RPBE single point on a slab in our DFT code, with a search for lower electronic states (134 atoms): 120 s on 16 vCPUs (Intel Xeon).", "rev-vdW-DF2 relaxation of a held top in our DFT code, with the learned potential PET-MAD choosing the steps (166 atoms): 2,815 s on 16 vCPUs (Intel Xeon)."]}